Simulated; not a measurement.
{"formula": "AgMnF6", "space_group": "P-1", "property": "infrared spectrum", "method": {"name": "r²SCAN+U (U = 1.7 eV on Mn), from the harmonic vibrations at Γ and the Born charges, with those charges from Berry phases, and with the electronic permittivity in HSE06", "program": "dft", "known_error": "In our tests of r²SCAN on 200 measured infrared and Raman lines of 41 crystals, half of the frequencies were within 1.6% and nine in ten within 7%, soft ones worst, but no intensity was compared with a measurement; none of those tests was on a magnet."}, "notes": ["In our tests HSE06's electronic permittivity was 5% below the measured one in MnO, and 7 to 25% below PBEsol+U's in four oxides.", "By symmetry, the optical modes are 9Ag, seen in Raman spectra alone; and 12Au, seen in infrared spectra alone.", "Only a few kinds of bond are examined in naming a mode's motion, so it may also stretch others.", "The lines are at their harmonic, transverse frequencies. Stability away from Γ wasn't calculated. Intensities are areas, averaged over directions and for a mole of the formula as it's written. A relative one has the largest as 100, and is null where symmetry forbids the line. Only the main shares of the kinetic energy are given.", "The remaining notes are on the crystal's structure and ground state.", "r²SCAN+U can choose the wrong magnetic order, or give one to a crystal that really has none."], "caution": "Some of these results are doubtful; see the notes after them.", "structure": {"cell": {"a": 4.91, "b": 5.148, "c": 5.296, "alpha": 65.93, "beta": 89.32, "gamma": 59.11}, "sites": [["Ag", "1a", 0, 0, 0], ["Mn", "1f", 0.5, 0, 0.5], ["F", "2i", 0.1194, 0.1549, 0.2704], ["F", "2i", 0.2668, 0.1631, 0.7313], ["F", "2i", 0.4484, 0.4024, 0.2884]], "relaxed_in": "r²SCAN+U (U = 1.7 eV on Mn)", "starting_structure": "a calculated one, made by putting other elements into a structure from the Materials Project or the Crystallography Open Database and relaxing it with the learned potential PET-OMat"}, "values": {"infrared_active_lines": 12, "strongest_line_cm-1": 544, "its_intensity_km_per_mol": 1039, "total_intensity_km_per_mol": 3079, "highest_polar_longitudinal_frequency_cm-1": 730, "lines": [{"frequency_cm-1": 103, "symmetry": "Ag", "relative_intensity": null, "raman_active": true, "kinetic_energy": "F 100%", "motion": "turns MnF₆ groups"}, {"frequency_cm-1": 125, "symmetry": "Au", "relative_intensity": 5, "raman_active": false, "kinetic_energy": "Ag 57%, F 33%"}, {"frequency_cm-1": 129, "symmetry": "Ag", "relative_intensity": null, "raman_active": true, "kinetic_energy": "F 100%", "motion": "turns MnF₆ groups"}, {"frequency_cm-1": 156, "symmetry": "Au", "relative_intensity": 8, "raman_active": false, "kinetic_energy": "F 57%, Ag 39%"}, {"frequency_cm-1": 168, "symmetry": "Au", "relative_intensity": 6, "raman_active": false, "kinetic_energy": "F 57%, Ag 37%"}, {"frequency_cm-1": 203, "symmetry": "Ag", "relative_intensity": null, "raman_active": true, "kinetic_energy": "F 100%", "motion": "turns MnF₆ groups"}, {"frequency_cm-1": 207, "symmetry": "Au", "relative_intensity": 0, "raman_active": false, "kinetic_energy": "F 92%", "motion": "bends MnF₆ groups"}, {"frequency_cm-1": 232, "symmetry": "Au", "relative_intensity": 3, "raman_active": false, "kinetic_energy": "F 70%, Mn 16%", "motion": "bends MnF₆ groups"}, {"frequency_cm-1": 289, "symmetry": "Ag", "relative_intensity": null, "raman_active": true, "kinetic_energy": "F 100%", "motion": "bends MnF₆ groups"}, {"frequency_cm-1": 297, "symmetry": "Au", "relative_intensity": 5, "raman_active": false, "kinetic_energy": "F 81%", "motion": "bends MnF₆ groups"}, {"frequency_cm-1": 313, "symmetry": "Ag", "relative_intensity": null, "raman_active": true, "kinetic_energy": "F 100%", "motion": "bends MnF₆ groups"}, {"frequency_cm-1": 316, "symmetry": "Au", "relative_intensity": 1, "raman_active": false, "kinetic_energy": "F 64%, Mn 32%", "motion": "bends MnF₆ groups"}, {"frequency_cm-1": 318, "symmetry": "Ag", "relative_intensity": null, "raman_active": true, "kinetic_energy": "F 100%", "motion": "bends MnF₆ groups"}, {"frequency_cm-1": 379, "symmetry": "Au", "relative_intensity": 6, "raman_active": false, "kinetic_energy": "F 73%, Mn 16%", "motion": "bends MnF₆ groups"}, {"frequency_cm-1": 399, "symmetry": "Au", "relative_intensity": 4, "raman_active": false, "kinetic_energy": "F 71%, Mn 18%", "motion": "bends MnF₆ groups"}, {"frequency_cm-1": 449, "symmetry": "Ag", "relative_intensity": null, "raman_active": true, "kinetic_energy": "F 100%", "motion": "stretches Mn–F antisymmetrically"}, {"frequency_cm-1": 518, "symmetry": "Ag", "relative_intensity": null, "raman_active": true, "kinetic_energy": "F 100%", "motion": "stretches Mn–F antisymmetrically"}, {"frequency_cm-1": 544, "symmetry": "Au", "relative_intensity": 100, "raman_active": false, "kinetic_energy": "F 64%, Mn 36%", "motion": "stretches Mn–F antisymmetrically"}, {"frequency_cm-1": 547, "symmetry": "Au", "relative_intensity": 92, "raman_active": false, "kinetic_energy": "F 60%, Mn 40%", "motion": "stretches Mn–F antisymmetrically"}, {"frequency_cm-1": 603, "symmetry": "Ag", "relative_intensity": null, "raman_active": true, "kinetic_energy": "F 100%", "motion": "stretches Mn–F symmetrically"}, {"frequency_cm-1": 639, "symmetry": "Au", "relative_intensity": 66, "raman_active": false, "kinetic_energy": "F 55%, Mn 44%", "motion": "stretches Mn–F antisymmetrically"}]}, "ground_state": {"method": "r²SCAN+U", "program": "dft", "energy_above_hull_meV_per_atom": 0, "magnetic_order": "ferrimagnetic"}, "notes_on_the_results": {"notes": ["The second strongest line, at 547 cm⁻¹, is 92% as strong as the strongest, so a small error could make them change places.", "The Born charges, as means over directions and each element's atoms, are 2.56 for Ag, 4.13 for Mn and −1.12 for F. A line's dipole needn't follow from the mean Born charges, since their principal values run from 1.86 to 2.97 for Ag and from −2.61 to −0.40 for F.", "The remaining notes are on the crystal's structure and ground state.", "The crystal has moments on Ag, which has no U, and in our tests on such compounds the gap in r²SCAN+U was typically a third of HSE06's."]}, "run_times": {"this_property": ["r²SCAN+U finite-difference Γ-point phonons with their ground state (8 atoms, 392 k-points, spin-polarised): 3.0 min on 16 vCPUs (AMD EPYC).", "r²SCAN+U single point with Berry-phase polarisation, 25 runs (8 atoms, 448 k-points, spin-polarised): 10 to 22 s each on 16 vCPUs, summing to 7.1 min.", "HSE06 single point (8 atoms, 80 k-points, spin-polarised): 21 s on 16 vCPUs (AMD EPYC).", "HSE06 DFPT permittivity and Born charges with their ground state (8 atoms, 80 k-points, further k-points of its own for the field's response, spin-polarised): 4.5 min on 16 vCPUs (AMD EPYC).", "Together these used 4.0 vCPU-hours."]}}